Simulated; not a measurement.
{"formula": "LaRu4P12", "space_group": "Im-3", "property": "the elastic constants, and the bulk, shear and Young's moduli", "method": {"name": "small strains, starting from the crystal as relaxed in revPBE", "program": "our DFT code", "run_in": "revPBE", "as_run": ["Our DFT code strained the relaxed crystal, in revPBE."], "in_general": "The cell is strained slightly along each independent direction, its atoms are relaxed, and the elastic constants are read from the stresses, in the ground state's own method and magnetic order. The moduli are Hill's means for a dense polycrystal at 0 K. They say how a perfect crystal gives at first, and nothing of when it yields or breaks. Our DFT code, VASP or ABINIT gives the forces and stresses, and our own scripts fit the constants to them. Outside our DFT code they also relax the atoms, and they correct VASP's stress for its cutoff."}, "notes": ["Our DFT code strained the relaxed crystal, in revPBE."], "values": {"bulk_modulus_in_GPa": 157, "shear_modulus_in_GPa": 98, "Young's_modulus_in_GPa": 244}, "structure": {"cell": {"a": 8.137}, "sites": [["La", "2a", 0, 0, 0], ["Ru", "8c", 0.25, 0.25, 0.25], ["P", "24g", 0, 0.1443, 0.3579]], "relaxed_in": "revPBE", "starting_structure": "a calculated one from the Materials Project"}, "notes_on_the_results": {"notes": ["Elastic constants in GPa (atoms relaxed under strains of about 2%): C₁₁ = 282, C₁₂ = 95.2, C₄₄ = 101.", "A polycrystal, by Hill's mean: bulk modulus 157 GPa, shear modulus 98.1 GPa, Young's modulus 244 GPa, Poisson's ratio 0.24."]}, "run_times": {"this_calculation": ["Our DFT code, revPBE relaxation in a fixed cell for the elastic constants, 2 runs (17 atoms, 10×10×10 k-mesh, 5 steps): 70 s to 1.7 min each on 16 vCPUs (AMD EPYC)."]}}